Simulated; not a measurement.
{"formula": "Sr5CaMg6", "space_group": "Immm", "property": "Bader charges", "method": {"name": "r²SCAN, with Bader's analysis of the density", "program": "our DFT code", "known_error": "In our tests on over 100 crystals, our DFT code's and VASP's mean charges of an element differed by 0.01 e in the median, and by about 0.3 e at most, in perchlorates, where our DFT code's match a calculation with all the electrons."}, "notes": ["A Bader charge is not an oxidation state: in a salt it's usually smaller, and in an alloy it also counts how the atoms share the space.", "Our own script averages the atoms' charges, and gives any maximum of the density on a bond between two like atoms of a non-metal or metalloid to those atoms.", "Electrons between the atoms, as in an electride, count as an atom's unless the density has a maximum there."], "structure": {"cell": {"a": 5.874, "b": 8.345, "c": 17.628}, "sites": [["Sr", "2a", 0, 0, 0], ["Sr", "4i", 0, 0, 0.3284], ["Sr", "4j", 0.5, 0, 0.1644], ["Ca", "2d", 0.5, 0, 0.5], ["Mg", "4h", 0, 0.2299, 0.5], ["Mg", "8l", 0, 0.2602, 0.162]], "relaxed_in": "r²SCAN", "starting_structure": "a calculated one from the Alexandria database"}, "values": {"mean_charges_e": {"Sr": 1.13, "Ca": 1.2, "Mg": -1.15}, "mean_basin_volumes_Å3": {"Sr": 25.5, "Ca": 19.3, "Mg": 47.5}}, "ground_state": {"method": "r²SCAN", "program": "our DFT code", "energy_above_hull_meV_per_atom": 41, "magnetic_order": "none"}, "run_times": {"this_property": ["Our DFT code, r²SCAN single point with Bader charges (12 atoms, 192 k-points): 39 s on 4 vCPUs (Intel Xeon)."]}}